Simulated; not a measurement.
{"material": "amorphous Dy₂Si₂O₇ on 3C-SiC", "family": "amorphous insulators on silicon, germanium and other cubic channels", "design": {"channel": "3C-SiC", "host": "Dy", "guest": "Si", "share": 0.5, "nitrogen": 0}, "what": "one cell of amorphous Dy₂Si₂O₇", "formula": "Dy20O70Si20", "method": "Quenched from the melt with the learned potential PET-MAD, which also gave the vibrations, and relaxed with its cell in r²SCAN (our DFT code). The gap with vibrations is from one snapshot, so its difference from the gap at rest is noisy. A gap is at Γ. It passes over one filled level for every 20 anions, and up to as many empty ones that are spread over fewer than ten atoms. The optical permittivity is from r²SCAN in VASP.", "check_against_measurements": {"summary": "This method failed its check, against internal photoemission from one group on 12 channels and photoemission from seven groups on silicon. Between channels, a change in the insulator's conduction edge over the channel's valence edge was 0.68 eV off (root mean square), where 0.5 was allowed and predicting no change gives 0.70. A change of insulator was 0.69 eV off for electrons, against 0.64, and 0.87 for holes, against 0.92. Without silica, both were about twice as far off as predicting no change. Against internal photoemission, the conduction edges of insulators other than silica lay 0.5 eV too low on silicon, on average, and 0.5 eV too high on germanium. Barriers for holes were 0.7 eV too high on average, and Al₂O₃'s and HfO₂'s on silicon 0.9 to 2.3 eV too high. Nine of the alloy channels weren't compared, SiGe among them. The channel's gap, which the barrier for electrons subtracts, is unchecked, as are the density, the permittivity and the bonds.", "properties": {}}, "known_limit": "Where our DFT code holds a lanthanide's 4f shell in the core, it uses pslibrary's PAW files with an added f projector. That projector was set by agreement with VASP, so a repeat in VASP isn't wholly independent.", "caveats": ["The learned potential treated Dy as Y. DFT has Dy with its 4f shell in the core, so the edges leave out any 4f levels.", "By our own rule, a cell is partly crystallised if its cations' strongest Bragg peak is over half a perfect crystal's. Glassy ones have 0.15 to 0.4 of it, and some lie between.", "The hybrid's gaps of these glasses can miss those of real films by about 2 eV either way. Silica's is 9.9 eV against a measured 8.9 (Afanas'ev and Stesmans, 2000)."], "quench_ps": 13.8, "partly_crystallised": false, "density_g_cm3": 5.483, "optical_permittivity_zz": 3.007, "gap_ev": {"r2scan": 4.577, "hse06": 5.671, "dielectric_dependent_pbe0": 7.209, "dielectric_dependent_pbe0_with_vibrations": 7.045}, "cations": {"Dy": {"anions_around": 6.7, "median_bond_angstrom": 2.338}, "Si": {"anions_around": 4.0, "median_bond_angstrom": 1.626}}, "largest_force_left_ev_angstrom": 0.028, "structure_from_learned_potential": {"lattice_angstrom": [[11.488, 0.0, 0.0], [0.0, 11.488, 0.0], [0.0, 0.0, 11.488]], "sites_fractional": [["O", 0.567, 0.201, 0.0283], ["Dy", 0.5781, 0.7511, 0.9921], ["O", 0.8208, 0.9375, 0.7686], ["O", 0.1999, 0.2613, 0.3799], ["Dy", 0.4649, 0.2219, 0.2062], ["O", 0.352, 0.3002, 0.7155], ["Dy", 0.37, 0.5831, 0.2246], ["O", 0.5243, 0.8271, 0.1717], ["O", 0.5754, 0.5455, 0.2839], ["Si", 0.7635, 0.2994, 0.2616], ["O", 0.4036, 0.8569, 0.9819], ["Si", 0.8427, 0.7361, 0.1264], ["O", 0.6903, 0.3772, 0.8751], ["Si", 0.6849, 0.5281, 0.1959], ["O", 0.7926, 0.2102, 0.1579], ["O", 0.7562, 0.6137, 0.6685], ["O", 0.3774, 0.6957, 0.3675], ["Si", 0.3557, 0.8184, 0.8517], ["Dy", 0.9113, 0.0431, 0.1848], ["O", 0.7647, 0.4514, 0.5035], ["O", 0.6617, 0.1589, 0.7922], ["Dy", 0.6253, 0.9793, 0.7506], ["Dy", 0.3096, 0.5353, 0.948], ["O", 0.3691, 0.376, 0.4924], ["Si", 0.87, 0.9917, 0.649], ["O", 0.9904, 0.4555, 0.4199], ["O", 0.1095, 0.2616, 0.7086], ["O", 0.6442, 0.5974, 0.8831], ["Dy", 0.1242, 0.7761, 0.1089], ["Si", 0.4101, 0.9068, 0.6149], ["O", 0.0926, 0.7656, 0.2931], ["O", 0.9582, 0.6543, 0.1194], ["Si", 0.5054, 0.0795, 0.9846], ["O", 0.7821, 0.7774, 0.0054], ["O", 0.841, 0.2768, 0.3793], ["Si", 0.0449, 0.0488, 0.9593], ["O", 0.3876, 0.3859, 0.2783], ["Si", 0.7575, 0.5978, 0.5266], ["O", 0.8612, 0.0105, 0.3716], ["Si", 0.1749, 0.1471, 0.294], ["O", 0.6305, 0.7951, 0.7941], ["Dy", 0.5512, 0.766, 0.3741], ["Si", 0.7409, 0.9846, 0.4366], ["O", 0.1411, 0.5794, 0.886], ["O", 0.2081, 0.0266, 0.3504], ["O", 0.6298, 0.0594, 0.3927], ["O", 0.2761, 0.9118, 0.5809], ["Si", 0.1787, 0.2729, 0.0777], ["Si", 0.4926, 0.048, 0.4317], ["O", 0.2653, 0.3318, 0.9812], ["O", 0.6417, 0.4662, 0.0776], ["O", 0.4412, 0.9269, 0.3845], ["O", 0.0119, 0.5243, 0.6937], ["Dy", 0.8334, 0.4481, 0.7534], ["O", 0.4788, 0.4347, 0.9077], ["O", 0.913, 0.3236, 0.5981], ["O", 0.2573, 0.1978, 0.1763], ["O", 0.9521, 0.9012, 0.5822], ["O", 0.9008, 0.5695, 0.8767], ["O", 0.4367, 0.0362, 0.1078], ["O", 0.7484, 0.0187, 0.5775], ["O", 0.4487, 0.6169, 0.0577], ["O", 0.0934, 0.3642, 0.1369], ["Dy", 0.2493, 0.844, 0.3867], ["O", 0.2811, 0.5187, 0.6459], ["O", 0.9005, 0.2776, 0.8141], ["Dy", 0.2302, 0.1922, 0.8292], ["Si", 0.4097, 0.8931, 0.1239], ["Dy", 0.1162, 0.8642, 0.6881], ["O", 0.9431, 0.109, 0.6599], ["O", 0.2199, 0.8221, 0.8448], ["O", 0.4869, 0.7945, 0.5793], ["O", 0.1005, 0.0307, 0.8312], ["O", 0.2903, 0.8531, 0.1806], ["O", 0.7193, 0.8468, 0.4286], ["Dy", 0.9406, 0.8153, 0.4042], ["Si", 0.8877, 0.3756, 0.468], ["Dy", 0.7673, 0.2014, 0.9454], ["Si", 0.609, 0.4758, 0.9415], ["O", 0.1192, 0.7442, 0.5272], ["O", 0.6254, 0.3033, 0.2972], ["O", 0.8734, 0.8463, 0.2078], ["O", 0.2085, 0.5947, 0.1252], ["O", 0.0631, 0.951, 0.0587], ["O", 0.7915, 0.4413, 0.2367], ["O", 0.4859, 0.0271, 0.5789], ["O", 0.9083, 0.0816, 0.981], ["O", 0.6196, 0.6149, 0.4963], ["Dy", 0.52, 0.2773, 0.808], ["Dy", 0.5586, 0.428, 0.4345], ["Dy", 0.0572, 0.5172, 0.2266], ["Si", 0.283, 0.3727, 0.3761], ["O", 0.4098, 0.689, 0.8307], ["O", 0.5101, 0.4444, 0.6436], ["O", 0.5989, 0.9829, 0.9469], ["O", 0.0466, 0.1474, 0.2421], ["O", 0.2113, 0.4938, 0.365], ["O", 0.4151, 0.1243, 0.8833], ["Dy", 0.5493, 0.6525, 0.6969], ["Dy", 0.8137, 0.7458, 0.8219], ["O", 0.4356, 0.1624, 0.3796], ["O", 0.7329, 0.6595, 0.1828], ["Dy", 0.1219, 0.561, 0.541], ["Si", 0.0266, 0.6017, 0.8139], ["Si", 0.9747, 0.2385, 0.6993], ["Si", 0.3685, 0.413, 0.6328], ["O", 0.1185, 0.1716, 0.9943], ["O", 0.0044, 0.7387, 0.7799], ["O", 0.4189, 0.9122, 0.7595], ["O", 0.8617, 0.6551, 0.4592]]}, "structure_after_r2scan": {"lattice_angstrom": [[11.488, -0.149, 0.133], [-0.149, 11.571, 0.163], [0.133, 0.163, 11.243]], "sites_fractional": [["O", 0.5592, 0.2122, 0.0204], ["Dy", 0.59, 0.7463, 0.0032], ["O", 0.8191, 0.9405, 0.7739], ["O", 0.1982, 0.2548, 0.383], ["Dy", 0.4632, 0.2286, 0.2025], ["O", 0.3519, 0.2939, 0.7096], ["Dy", 0.3675, 0.5838, 0.229], ["O", 0.5302, 0.8262, 0.1801], ["O", 0.5739, 0.5457, 0.2864], ["Si", 0.7608, 0.3, 0.2601], ["O", 0.4251, 0.8564, 0.9846], ["Si", 0.8467, 0.738, 0.1235], ["O", 0.6875, 0.3784, 0.8742], ["Si", 0.6799, 0.5241, 0.1918], ["O", 0.789, 0.2101, 0.1577], ["O", 0.7563, 0.6173, 0.6686], ["O", 0.3714, 0.6934, 0.3754], ["Si", 0.358, 0.8166, 0.8631], ["Dy", 0.9056, 0.0417, 0.1845], ["O", 0.765, 0.4538, 0.5084], ["O", 0.6597, 0.1684, 0.7761], ["Dy", 0.6263, 0.9836, 0.7505], ["Dy", 0.3082, 0.5339, 0.9494], ["O", 0.3696, 0.3769, 0.4853], ["Si", 0.8737, 0.9952, 0.6511], ["O", 0.9886, 0.4645, 0.4135], ["O", 0.1104, 0.2656, 0.7092], ["O", 0.6506, 0.5993, 0.8889], ["Dy", 0.1324, 0.7804, 0.0979], ["Si", 0.4126, 0.9019, 0.6166], ["O", 0.0957, 0.7606, 0.2905], ["O", 0.9623, 0.6609, 0.1141], ["Si", 0.5068, 0.0847, 0.9843], ["O", 0.7932, 0.7882, 0.0008], ["O", 0.8387, 0.2819, 0.3796], ["Si", 0.0397, 0.0487, 0.9591], ["O", 0.3791, 0.3845, 0.2644], ["Si", 0.7555, 0.6003, 0.525], ["O", 0.8646, 0.0044, 0.3744], ["Si", 0.1698, 0.1434, 0.2956], ["O", 0.6274, 0.7966, 0.8015], ["Dy", 0.5481, 0.7638, 0.3803], ["Si", 0.741, 0.9807, 0.4397], ["O", 0.1393, 0.5717, 0.8853], ["O", 0.2002, 0.022, 0.3526], ["O", 0.6351, 0.0562, 0.3872], ["O", 0.2791, 0.9064, 0.5845], ["Si", 0.177, 0.2707, 0.0754], ["Si", 0.4968, 0.045, 0.4278], ["O", 0.267, 0.3275, 0.9736], ["O", 0.6276, 0.455, 0.0816], ["O", 0.4414, 0.9251, 0.3839], ["O", 0.0112, 0.5301, 0.6903], ["Dy", 0.8324, 0.4477, 0.7501], ["O", 0.4779, 0.4432, 0.8972], ["O", 0.9162, 0.3288, 0.5968], ["O", 0.2544, 0.1942, 0.1743], ["O", 0.9574, 0.9042, 0.5895], ["O", 0.8967, 0.5651, 0.8777], ["O", 0.4438, 0.0353, 0.1125], ["O", 0.7521, 0.0202, 0.5794], ["O", 0.4526, 0.6162, 0.0594], ["O", 0.0976, 0.3648, 0.1349], ["Dy", 0.2485, 0.8417, 0.3877], ["O", 0.2797, 0.5135, 0.643], ["O", 0.8985, 0.2792, 0.8154], ["Dy", 0.2305, 0.1893, 0.8263], ["Si", 0.4194, 0.8925, 0.1285], ["Dy", 0.1183, 0.8663, 0.697], ["O", 0.944, 0.1149, 0.6579], ["O", 0.2214, 0.8256, 0.8786], ["O", 0.486, 0.7899, 0.5833], ["O", 0.0994, 0.028, 0.8295], ["O", 0.2951, 0.8519, 0.1799], ["O", 0.7118, 0.8452, 0.4422], ["Dy", 0.9483, 0.8168, 0.4053], ["Si", 0.8864, 0.3812, 0.4658], ["Dy", 0.7598, 0.1937, 0.9395], ["Si", 0.6074, 0.4747, 0.9409], ["O", 0.1175, 0.7482, 0.5311], ["O", 0.6232, 0.3038, 0.3002], ["O", 0.8678, 0.8406, 0.2149], ["O", 0.212, 0.5984, 0.1209], ["O", 0.0551, 0.9522, 0.0636], ["O", 0.7889, 0.4425, 0.2307], ["O", 0.4917, 0.0217, 0.5779], ["O", 0.9039, 0.0806, 0.9781], ["O", 0.6176, 0.6125, 0.4989], ["Dy", 0.5184, 0.2808, 0.8057], ["Dy", 0.5633, 0.4267, 0.4401], ["Dy", 0.0569, 0.5197, 0.2196], ["Si", 0.2795, 0.369, 0.3714], ["O", 0.3986, 0.6875, 0.8307], ["O", 0.5079, 0.4428, 0.6415], ["O", 0.6157, 0.0067, 0.9497], ["O", 0.042, 0.1456, 0.2438], ["O", 0.2101, 0.4889, 0.3608], ["O", 0.4155, 0.1187, 0.8807], ["Dy", 0.5479, 0.6514, 0.705], ["Dy", 0.8143, 0.7453, 0.8174], ["O", 0.4382, 0.1583, 0.3781], ["O", 0.729, 0.6541, 0.1623], ["Dy", 0.1269, 0.5653, 0.5357], ["Si", 0.0252, 0.5987, 0.8164], ["Si", 0.9753, 0.2426, 0.6994], ["Si", 0.3665, 0.4107, 0.6286], ["O", 0.1138, 0.171, 0.9929], ["O", 0.0088, 0.7374, 0.7884], ["O", 0.4186, 0.9097, 0.7632], ["O", 0.8576, 0.6579, 0.4479]]}, "run_times": ["r²SCAN and HSE06 on the channel's crystal in our DFT code (8 atoms): 9 s on 16 vCPUs (AMD EPYC).", "melt, quench and vibrations of the glass with PET-MAD, 6 runs (110 atoms): 1,764 to 3,794 s each on 4 vCPUs (AMD EPYC).", "r²SCAN relaxation of the glass in our DFT code, 6 runs (110 atoms): 126 to 556 s each on 16 vCPUs (AMD EPYC, Intel Xeon).", "levels of the glass in our DFT code, once with HSE06 and twice with dielectric-dependent PBE0, 6 runs (110 atoms): 210 to 660 s each on 16 vCPUs (AMD EPYC, Intel Xeon).", "melt and quench of the insulator on the channel with PET-MAD, 10 runs (238 atoms): 694 to 1,422 s each on 16 vCPUs (AMD EPYC, Intel Xeon).", "r²SCAN relaxation of the stack in our DFT code, 10 runs (238 atoms): 95 to 222 s each on 16 vCPUs (AMD EPYC, Intel Xeon)."]}